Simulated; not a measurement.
{"material": "amorphous Pr₀.₆Al₀.₄O₁.₅ on GaN", "family": "amorphous insulators on GaN and silicon carbide", "design": {"channel": "GaN", "host": "Pr", "guest": "Al", "share": 0.4, "nitrogen": 0}, "what": "one cell of amorphous Pr₀.₆Al₀.₄O₁.₅", "formula": "Al16Pr24O60", "method": "Quenched from the melt with the learned potential PET-MAD, which also gave the vibrations, and relaxed with its cell in r²SCAN (our DFT code). The gap with vibrations is from one snapshot, so its difference from the gap at rest is noisy. A gap is at Γ. It passes over one filled level for every 20 anions, and up to as many empty ones that are spread over fewer than ten atoms. The optical permittivity is from r²SCAN in VASP.", "check_against_measurements": {"summary": "Barriers for holes were compared with 18 photoemission values from three groups, mostly of simple oxides on GaN. A change of insulator within one group's values was 0.63 eV off, against 1.03 eV for predicting no change, but among the metal oxides alone it was hardly better than predicting no change. Barriers for electrons failed the same check (1.6 eV off, no better than no change), and oxynitrides, the interface's own dipole and the other properties are unchecked.", "properties": {"barrier for holes": {"bar": "missed, with an error in a change of 0.63 eV, where 0.5 was allowed and predicting no change gives 1.03", "least_change_taken_as_resolved": "0.65 eV"}}, "failed": {"barrier for electrons": "an error in a change of 1.63 eV, against a bar of 0.50 and 1.60 for predicting no change"}}, "known_limit": "Against 12 measured cases on GaN and SiC, ten of this method's conduction edges were within about 0.8 eV, as often high as low. MgO's was about 3 eV too low, and that of an oxide of Al and Ti 1.5 eV too high. So a change in the barrier for electrons between insulators was no better than predicting none. Where our DFT code holds a lanthanide's 4f shell in the core, it uses pslibrary's PAW files with an added f projector. That projector was set by agreement with VASP, so a repeat in VASP isn't wholly independent.", "caveats": ["The learned potential treated Pr as La. DFT has Pr with its 4f shell in the core, so the edges leave out any 4f levels.", "By our own rule, a cell is partly crystallised if its cations' strongest Bragg peak is over half a perfect crystal's. Glassy ones have 0.15 to 0.4 of it, and some lie between.", "The hybrid's gaps of these glasses can miss those of real films by about 2 eV either way. Silica's is 9.9 eV against a measured 8.9 (Afanas'ev and Stesmans, 2000), and MgO's barriers on GaN are 2.3 eV for holes and 0.1 for electrons, against a measured 1.2 and 2.8 (Supardan and colleagues, 2019)."], "quench_ps": 13.8, "partly_crystallised": false, "density_g_cm3": 5.084, "optical_permittivity_zz": 3.464, "gap_ev": {"r2scan": 4.017, "hse06": 4.978, "dielectric_dependent_pbe0": 6.054, "dielectric_dependent_pbe0_with_vibrations": 5.705}, "cations": {"Al": {"anions_around": 4.0, "median_bond_angstrom": 1.764}, "Pr": {"anions_around": 6.458, "median_bond_angstrom": 2.449}}, "largest_force_left_ev_angstrom": 0.013, "structure_from_learned_potential": {"lattice_angstrom": [[11.691, 0.0, 0.0], [0.0, 11.691, 0.0], [0.0, 0.0, 11.691]], "sites_fractional": [["Al", 0.9951, 0.6941, 0.3165], ["O", 0.3563, 0.5246, 0.5205], ["O", 0.9869, 0.9051, 0.9098], ["Pr", 0.8099, 0.7958, 0.5454], ["Al", 0.6291, 0.018, 0.7637], ["Pr", 0.3209, 0.2638, 0.965], ["Pr", 0.878, 0.0825, 0.8457], ["Pr", 0.1315, 0.9655, 0.7969], ["O", 0.8652, 0.947, 0.1852], ["O", 0.2135, 0.27, 0.5948], ["O", 0.883, 0.2111, 0.6916], ["Pr", 0.2914, 0.3727, 0.4118], ["O", 0.4088, 0.4388, 0.0385], ["Pr", 0.5465, 0.3588, 0.163], ["O", 0.3838, 0.7785, 0.4381], ["Pr", 0.7855, 0.5141, 0.284], ["Pr", 0.0746, 0.3178, 0.7453], ["O", 0.1051, 0.0588, 0.6004], ["Al", 0.5752, 0.2705, 0.8412], ["Pr", 0.0144, 0.1978, 0.1], ["O", 0.3064, 0.0899, 0.8233], ["O", 0.7034, 0.9506, 0.6531], ["Pr", 0.7104, 0.8327, 0.2622], ["O", 0.9518, 0.9501, 0.4266], ["Pr", 0.6007, 0.6403, 0.03], ["Al", 0.28, 0.73, 0.8194], ["O", 0.9983, 0.2195, 0.4583], ["O", 0.5784, 0.6135, 0.8443], ["Pr", 0.3951, 0.1677, 0.6514], ["Al", 0.393, 0.9775, 0.876], ["Al", 0.3442, 0.5396, 0.1308], ["O", 0.6893, 0.9785, 0.4145], ["Pr", 0.9418, 0.7813, 0.0553], ["O", 0.0336, 0.3939, 0.0613], ["Al", 0.2186, 0.0996, 0.262], ["Al", 0.072, 0.4708, 0.1862], ["O", 0.1643, 0.7712, 0.73], ["Al", 0.0539, 0.931, 0.537], ["O", 0.7012, 0.0089, 0.8924], ["O", 0.7011, 0.4712, 0.0968], ["Al", 0.5905, 0.3433, 0.4763], ["O", 0.0618, 0.1549, 0.8868], ["O", 0.631, 0.6475, 0.2507], ["O", 0.9715, 0.8735, 0.6479], ["O", 0.8508, 0.7126, 0.3577], ["Pr", 0.4694, 0.5134, 0.7327], ["Pr", 0.2309, 0.6752, 0.5532], ["O", 0.5873, 0.1806, 0.2221], ["O", 0.311, 0.9799, 0.2953], ["O", 0.5457, 0.2319, 0.984], ["O", 0.4637, 0.2599, 0.4721], ["O", 0.6125, 0.424, 0.3511], ["Pr", 0.633, 0.0676, 0.0663], ["O", 0.4073, 0.6766, 0.1141], ["O", 0.3857, 0.4805, 0.2656], ["Pr", 0.5073, 0.8336, 0.6078], ["Al", 0.9769, 0.3374, 0.3694], ["O", 0.9121, 0.4424, 0.4586], ["O", 0.5933, 0.1612, 0.737], ["O", 0.3015, 0.8585, 0.8982], ["O", 0.0071, 0.6014, 0.9604], ["O", 0.9259, 0.4434, 0.7919], ["O", 0.5412, 0.9276, 0.2082], ["O", 0.8418, 0.2033, 0.9997], ["O", 0.5934, 0.4476, 0.586], ["O", 0.1782, 0.8703, 0.4838], ["Pr", 0.8391, 0.4057, 0.9684], ["O", 0.7542, 0.7572, 0.0689], ["Al", 0.9838, 0.946, 0.2774], ["Al", 0.132, 0.174, 0.5087], ["O", 0.0473, 0.8119, 0.2413], ["Al", 0.3104, 0.9122, 0.4323], ["O", 0.2445, 0.1818, 0.1392], ["Al", 0.9857, 0.5513, 0.5288], ["O", 0.8958, 0.3298, 0.2452], ["O", 0.0943, 0.5246, 0.6308], ["O", 0.9765, 0.5828, 0.2163], ["Pr", 0.0065, 0.6481, 0.7711], ["O", 0.4001, 0.996, 0.5233], ["O", 0.6865, 0.3687, 0.8285], ["Pr", 0.5062, 0.6043, 0.3953], ["O", 0.7084, 0.2551, 0.5026], ["O", 0.0774, 0.0552, 0.2384], ["O", 0.1083, 0.3951, 0.3129], ["O", 0.4366, 0.3162, 0.7912], ["Pr", 0.7813, 0.3964, 0.6548], ["O", 0.3805, 0.7051, 0.7074], ["O", 0.6277, 0.7211, 0.5111], ["Al", 0.1397, 0.5148, 0.9688], ["O", 0.1839, 0.3884, 0.8906], ["O", 0.0627, 0.644, 0.4383], ["Pr", 0.3703, 0.8679, 0.1327], ["O", 0.8775, 0.6172, 0.6129], ["O", 0.4923, 0.9557, 0.7682], ["O", 0.2277, 0.6117, 0.8882], ["Pr", 0.528, 0.0718, 0.3652], ["O", 0.227, 0.1698, 0.393], ["O", 0.4481, 0.9998, 0.0103], ["Pr", 0.8212, 0.1045, 0.5227], ["O", 0.1942, 0.5325, 0.1154]]}, "structure_after_r2scan": {"lattice_angstrom": [[11.789, -0.455, 0.056], [-0.455, 11.338, 0.053], [0.056, 0.053, 11.682]], "sites_fractional": [["Al", 0.9974, 0.7023, 0.3202], ["O", 0.361, 0.5285, 0.5214], ["O", 0.9819, 0.8391, 0.8735], ["Pr", 0.7819, 0.7778, 0.5391], ["Al", 0.6266, 0.0402, 0.7671], ["Pr", 0.3195, 0.2793, 0.9652], ["Pr", 0.8677, 0.9961, 0.7949], ["Pr", 0.139, 0.9682, 0.7961], ["O", 0.9109, 0.9578, 0.1656], ["O", 0.2431, 0.2673, 0.6058], ["O", 0.8628, 0.171, 0.678], ["Pr", 0.2902, 0.3712, 0.4106], ["O", 0.4158, 0.4611, 0.0379], ["Pr", 0.5156, 0.3503, 0.1848], ["O", 0.3911, 0.7928, 0.4353], ["Pr", 0.7708, 0.5351, 0.2727], ["Pr", 0.0528, 0.2899, 0.7409], ["O", 0.1194, 0.0476, 0.6093], ["Al", 0.5669, 0.3069, 0.8558], ["Pr", 0.9628, 0.1745, 0.1251], ["O", 0.3025, 0.1083, 0.8315], ["O", 0.6886, 0.9531, 0.6605], ["Pr", 0.7379, 0.8514, 0.2337], ["O", 0.9932, 0.9757, 0.4019], ["Pr", 0.5931, 0.628, 0.0219], ["Al", 0.2681, 0.7344, 0.8087], ["O", 0.0278, 0.2507, 0.5174], ["O", 0.5709, 0.6605, 0.8387], ["Pr", 0.4166, 0.1947, 0.6481], ["Al", 0.3862, 0.9946, 0.8764], ["Al", 0.3398, 0.5472, 0.1303], ["O", 0.7108, 0.9457, 0.4136], ["Pr", 0.9645, 0.7567, 0.0548], ["O", 0.9904, 0.3759, 0.1073], ["Al", 0.2533, 0.1203, 0.2583], ["Al", 0.0672, 0.4734, 0.1955], ["O", 0.1564, 0.7713, 0.7136], ["Al", 0.0582, 0.9279, 0.5271], ["O", 0.6992, 0.0058, 0.8894], ["O", 0.6874, 0.466, 0.1053], ["Al", 0.5886, 0.3308, 0.4628], ["O", 0.0277, 0.1139, 0.8574], ["O", 0.6364, 0.6708, 0.2566], ["O", 0.9386, 0.8909, 0.6186], ["O", 0.854, 0.7276, 0.3539], ["Pr", 0.4942, 0.5397, 0.7046], ["Pr", 0.225, 0.6689, 0.5503], ["O", 0.6104, 0.191, 0.229], ["O", 0.3369, 0.9982, 0.3008], ["O", 0.5323, 0.2562, 0.9935], ["O", 0.4545, 0.2559, 0.4356], ["O", 0.6093, 0.4416, 0.3586], ["Pr", 0.6316, 0.099, 0.0545], ["O", 0.4117, 0.6881, 0.1182], ["O", 0.3754, 0.4935, 0.2671], ["Pr", 0.5018, 0.8466, 0.6189], ["Al", 0.9855, 0.3268, 0.3943], ["O", 0.8964, 0.4341, 0.4482], ["O", 0.6092, 0.1942, 0.7594], ["O", 0.2925, 0.8653, 0.8892], ["O", 0.9946, 0.5713, 0.963], ["O", 0.9163, 0.4127, 0.7865], ["O", 0.5678, 0.9385, 0.1963], ["O", 0.8097, 0.2099, 0.0205], ["O", 0.5802, 0.3906, 0.599], ["O", 0.184, 0.8683, 0.4816], ["Pr", 0.8337, 0.4078, 0.9755], ["O", 0.7791, 0.7241, 0.0716], ["Al", 0.0308, 0.9544, 0.2575], ["Al", 0.1499, 0.1726, 0.5256], ["O", 0.0708, 0.8106, 0.2349], ["Al", 0.3184, 0.9252, 0.4372], ["O", 0.3259, 0.231, 0.1745], ["Al", 0.9704, 0.5454, 0.5288], ["O", 0.9126, 0.2145, 0.3163], ["O", 0.0814, 0.5197, 0.6252], ["O", 0.9768, 0.5878, 0.2191], ["Pr", 0.9978, 0.6391, 0.7702], ["O", 0.4104, 0.0099, 0.5298], ["O", 0.6775, 0.4149, 0.8389], ["Pr", 0.4934, 0.6264, 0.3846], ["O", 0.6809, 0.2149, 0.4834], ["O", 0.1296, 0.0592, 0.1912], ["O", 0.1035, 0.4042, 0.3239], ["O", 0.4355, 0.3444, 0.7992], ["Pr", 0.7616, 0.3429, 0.6696], ["O", 0.3693, 0.7083, 0.7031], ["O", 0.5955, 0.6855, 0.5556], ["Al", 0.1315, 0.5078, 0.9643], ["O", 0.1552, 0.3685, 0.9083], ["O", 0.0526, 0.6505, 0.4437], ["Pr", 0.3862, 0.8814, 0.1421], ["O", 0.8686, 0.613, 0.6127], ["O", 0.4823, 0.9887, 0.764], ["O", 0.2038, 0.614, 0.8779], ["Pr", 0.5551, 0.0678, 0.3696], ["O", 0.2118, 0.1677, 0.3925], ["O", 0.4421, 0.0165, 0.0092], ["Pr", 0.8424, 0.1009, 0.4855], ["O", 0.1886, 0.5259, 0.1091]]}, "run_times": ["r²SCAN and HSE06 on the channel's crystal in our DFT code (4 atoms): 11 s on 16 vCPUs (Intel Xeon).", "melt, quench and vibrations of the glass with PET-MAD, 6 runs (100 atoms): 1,958 to 5,308 s each on 4 vCPUs (AMD EPYC).", "r²SCAN relaxation of the glass in our DFT code, 6 runs (100 atoms): 185 to 759 s each on 16 vCPUs (AMD EPYC, Intel Xeon).", "levels of the glass in our DFT code, once with HSE06 and twice with dielectric-dependent PBE0, 6 runs (100 atoms): 222 to 476 s each on 16 vCPUs (AMD EPYC, Intel Xeon).", "melt and quench of the insulator on the channel with PET-MAD, 10 runs (282 atoms): 1,151 to 1,733 s each on 16 vCPUs (AMD EPYC).", "r²SCAN relaxation of the stack in our DFT code, 10 runs (372 atoms): 466 to 1,408 s each on 16 vCPUs (AMD EPYC, Intel Xeon)."]}